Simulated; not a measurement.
{"film": "amorphous In–Zn oxide (In:Zn = 1:2)", "defect": "one added H", "series": "Added H atoms in amorphous In–Zn oxide (In:Zn = 1:2), from site to site", "method": "Plane-wave PAW DFT in our DFT code, at the one k-point (¼, ¼, ¼) and at the film's own fixed lattice. r²SCAN found the structures, with the middle of a smooth cutoff at 330 eV in the searches and then at 540 eV. HSE06, DD-PBE0 and HISS are single points at those structures, at 510 eV. DD-PBE0 has 1/ε∞ = 0.249 of exact exchange, by the film's calculated ε∞, and HISS is a double range-separated hybrid. An even number of electrons was relaxed without spin, and then tested for a lower magnetic state in r²SCAN, but in the hybrids only at saddles with a narrow gap. \"HSE06, relaxed\" is no single point, but has each structure converged again in HSE06. At each charge DFT relaxed starting structures about the site, and for a full shell that stayed there a learned potential proposed more. The lowest form at the site was taken, which needn't be the lowest in the cell. Where hops were searched, it then settled, step by step, into any lower minimum that it reaches with its electrons kept, either over less than 0.2 eV or, if that minimum is no hop away, by a way no higher than its lowest hop. Values are for the settled form unless they say otherwise. H was searched throughout one sphere, of radius 3.5 Å about an O, so its forms lie at different places. At +1 it's a hydroxyl. At −1 it was searched as H⁻ on metal, and separately as a hydroxyl beside two electrons that metals trap within 4.2 Å of the H, and a level takes the lower of those in each method unless it says otherwise. That second search mostly began by drawing two metals together as the O between them made way. It had no learned potential, hops or settling, so how fast its form arises is unknown, and charge 0 wasn't started from it. A hop moves an O or H by over 1.5 Å to another site, or changes what an H is bonded to. It keeps any trapped electrons at every minimum and saddle on its way, and in r²SCAN has a barrier back of at least 0.15 eV. Its barrier is r²SCAN's highest saddle over the start, with no zero-point energy or correction for images. Where it has several, those within 0.1 eV of that one were tested too, and some lower ones, as where its prefactor is large. Its rate adds the waiting time over any of them that lengthens the wait by a quarter or more in some method. An untested one may still be the slowest. A rate is along that one way, and counts no time in any minimum but the start. A hop's end may fall further. A single hop may be undone, so these aren't the activation energies of diffusion. Climbing-image nudged elastic bands (NEBs) ran towards the likeliest neighbouring minima. A saddle was sought at each hump, and any that converged was relaxed down both sides, until saddles, or NEBs with no hump, joined the two ends, or a few rounds had run. The lowest hops found are given, with each sort of end in turn. Rates are from harmonic transition-state theory with quantum modes and no thermal expansion, times Skodje and Truhlar's tunnelling factor for a parabolic barrier. A prefactor is one saddle's rate divided by exp(−barrier/kT), so it includes the zero-point energy, which the barrier leaves out. Every method's rate has r²SCAN's prefactor, in which any other mode within 15 cm⁻¹ of zero counts as 15. The modes are the whole cell's, at the lower cutoff. Structures and charges are r²SCAN's. In, Ga and Zn count as bonded to O within 2.65, 2.35 and 2.5 Å, and to H within 2.45, 2.2 and 2.25. A bond to O is broken or made if it passes that by 0.15 Å on both sides. Coordinates are in Å from the O, the vacant site, the H or the middle of two H.", "film's_making": "The film is modelled by 7 cubic, periodic and stoichiometric cells of 156 atoms, with no surface and no hydrogen of their own. A learned potential cooled each from a melt, at 10 K/ps from 1,900 to 700 K, at no pressure. 1 more of this film's cells was dropped for beginning to crystallise. r²SCAN relaxed the cells to zero pressure, though a cube keeps a shear stress of about 1 GPa, and aged them: it put a vacancy (neutral, and +2) or a proton at each O, or a hydride beside each metal atom, relaxed, undid that and relaxed again, and kept any form that was over 0.04 eV lower with no O–O or metal–metal bond. A wider search can still find lower ones. A sputtered or ALD film isn't made so, and its structure may differ.", "known_errors": "At 34 sites r²SCAN's search was repeated with twice the effort and another seed. Of their 50 lowest barriers, 37 stayed within 0.05 eV. The rest moved by a median of 24%, and three several-fold, mostly as the defect began in another form. At the full cutoff and with opposite finite differences, 12 hops' r²SCAN prefactors moved by 0.08 of a decade (root mean square; 20%), but the harmonic approximation itself wasn't tested. Converged again in cells eight times as large, in r²SCAN at the lower cutoff, 61 barriers moved by 0.10 eV (root mean square; 12% of their mean), and most where the defect rearranges the film widely. Nine more had saddles whose filled level lay over r²SCAN's conduction edge or within 0.3 eV of it, and at least four of those ionised. Even with their electrons kept at the defect, the nine fell by 25% on average (17% in HSE06 at those structures), and two by over 75%. At the same structures, 31 r²SCAN barriers differed in VASP by 0.05 eV (root mean square; 6%). Against the RPA at the same structures, 36 barriers of defects with H were on average 12% lower in r²SCAN, and 7 to 8% in HSE06 and DD-PBE0, while HISS's scattered by 12%. For 24 of bare vacancies, the root mean square difference was 5% in HSE06 and DD-PBE0, 10% in r²SCAN and 14% in HISS. ", "lab_check": "We found no measurement of single hops in a film, or of H⁻'s, so only H⁺'s long-range diffusion was tested. For H⁺ in crystalline In₂O₃, HSE06's diffusivity at 450 °C was 6 times the measured one, within our bar of 30 times, but its activation energy was 44% (0.21 eV) too high, which misses our bar of 25%. In amorphous InGaZnO₄, HSE06's diffusivity (a geometric mean of eight cells) was off from four measured ones by a factor of 12 (from the logarithms' root mean square), within the bar of 30, being about 12 times too low at 100 °C and 19 times too high at 400. Its activation energy was 54% (0.44 eV) over the slope through those four, which misses the bar of 25%, and the other methods' were 46 to 68% over. The search was widened after the first comparison, in which HSE06 had a factor of 14 and 61%. The four are from one study, by way of a later paper's figure, of films rich in H whose ratio we took to be 1:1:1, and don't lie on one line: deuterium's slope up to 200 °C is 0.89 eV, and H's from 300 °C is 1.29. In crystalline ZnO, where we set no bar as measured slopes disagree, HSE06's diffusivity at 300 °C was about 85 times two measured ones, which traps may lower. Models of films' anneals and transistors' drift that were built on like calculations have missed their tests against measurements.", "cell": {"atoms": "In24 Zn48 O84", "side_Å": 12.44, "film's_density_g/cm³": 6.17}, "site": "cell 7, site 108, an O that was chosen at random, apart from its cell's others, but its defect then led to a lower form of the cell, in which it needn't be a typical one", "charges": [{"charge": "+1", "start": {"hydrogen_is": "a hydroxyl", "hydrogen": [{"nearest_O_Å": 0.987, "next_O_Å": 1.75, "between_those_O_Å": 2.7, "nearest_O's_metals": "Zn at 1.99 Å (4 O), Zn at 2.00 Å (4 O), Zn at 2.15 Å (4 O)", "Bader_charge_e": 0.6}]}, "search": "19 relaxations at neighbouring places, 28 NEBs and 36 saddles", "hops": [{"hop": "the proton moves to another O", "saddles_on_the_way": 2, "H_moves_Å": [1.48], "film's_change": {"furthest_move": "Zn by 1.03 Å", "move_over_0.5_Å": "3 Zn and 1 O", "bonds_broken": "3 Zn–O", "bonds_made": "3 Zn–O"}, "saddle": {"its_unstable_mode_moves_most": "H", "hydrogen": [{"nearest_O_Å": 1.157, "next_O_Å": 1.31, "between_those_O_Å": 2.45, "nearest_O's_metals": "Zn at 2.02 Å (4 O), Zn at 2.08 Å (4 O), Zn at 2.17 Å (4 O)", "Bader_charge_e": 0.6}], "atoms_within_3.5_Å_of_the_moving_H_xyz": "H 0.00 0.00 0.00; O -0.24 -1.00 0.53; O -0.06 1.08 -0.75; Zn -0.95 -1.34 -1.50; Zn -1.81 -0.31 1.59; Zn 0.83 0.36 -2.38; O 2.38 0.66 0.67; Zn -2.04 1.37 -0.77; In 1.14 0.67 2.27; Zn 1.40 2.38 -0.04; O -0.88 1.45 2.26; O 1.78 -1.37 -1.85; Zn 2.78 -1.00 -0.17; O -2.59 -0.33 -1.58; Zn 0.70 -2.69 1.32; O -3.12 1.01 0.90", "imaginary_wavenumber_cm⁻¹": 718}, "end": {"hydrogen_is": "a hydroxyl", "hydrogen": [{"nearest_O_Å": 0.995, "next_O_Å": 1.78, "between_those_O_Å": 2.71, "nearest_O's_metals": "Zn at 2.03 Å (4 O), Zn at 2.03 Å (5 O), In at 2.29 Å (6 O)", "Bader_charge_e": 0.6}]}, "end_over_the_start_eV": {"r²SCAN": 0.29, "HSE06": 0.27, "DD-PBE0": 0.28, "HISS": 0.32, "HSE06, relaxed": 0.27}, "barrier_eV": {"r²SCAN": 0.51, "HSE06": 0.52, "DD-PBE0": 0.52, "HISS": 0.68, "HSE06, relaxed": 0.52}, "barrier's_range_across_methods": {"eV": 0.17, "percent_of_their_mean": 31}, "zero-point_change_eV": -0.16, "rates": {"100 °C": {"prefactor_THz": 3700.0, "log10_of_the_rate_per_second": {"r²SCAN": 8.7, "HSE06": 8.6, "DD-PBE0": 8.5, "HISS": 6.4, "HSE06, relaxed": 8.5}, "range_in_decades": 2.3, "H's_rate_over_D's": 3.5}, "250 °C": {"prefactor_THz": 1100.0, "log10_of_the_rate_per_second": {"r²SCAN": 10.1, "HSE06": 10.1, "DD-PBE0": 10.0, "HISS": 8.5, "HSE06, relaxed": 10.0}, "range_in_decades": 1.6, "H's_rate_over_D's": 2.5}, "400 °C": {"prefactor_THz": 600.0, "log10_of_the_rate_per_second": {"r²SCAN": 11.0, "HSE06": 10.9, "DD-PBE0": 10.9, "HISS": 9.7, "HSE06, relaxed": 10.9}, "range_in_decades": 1.3, "H's_rate_over_D's": 2.1}}}, {"hop": "the proton moves to another O", "saddles_on_the_way": 1, "at_the_highest": "H turns on its O", "H_moves_Å": [3.38], "film's_change": {"furthest_move": "O by 0.77 Å", "move_over_0.5_Å": "2 O and 1 In", "bonds_broken": "1 In–O and 1 Zn–O", "bonds_made": "1 Zn–O"}, "saddle": {"its_unstable_mode_moves_most": "H", "hydrogen": [{"nearest_O_Å": 0.967, "next_O_Å": 2.19, "between_those_O_Å": 2.88, "nearest_O's_metals": "Zn at 1.95 Å (4 O), In at 2.11 Å (6 O)", "Bader_charge_e": 0.55}], "atoms_within_3.5_Å_of_the_moving_H_xyz": "H 0.00 0.00 0.00; O 0.15 -0.54 0.79; Zn -1.18 1.79 0.09; O 0.77 2.01 -0.40; Zn 0.38 -2.25 -0.13; O -2.38 0.40 -0.66; Zn 1.61 1.47 1.27; In -1.52 -0.36 2.07; Zn -1.73 -0.51 -2.26; O -0.95 1.82 2.06; O -0.68 -2.26 -1.75; Zn 1.22 1.58 -2.29; O -0.56 0.90 -3.00; O 2.68 0.06 1.78; O 2.26 -2.39 -0.65; O -2.56 -2.01 0.99", "imaginary_wavenumber_cm⁻¹": 136}, "end": {"hydrogen_is": "a hydroxyl", "hydrogen": [{"nearest_O_Å": 0.985, "next_O_Å": 1.75, "between_those_O_Å": 2.71, "nearest_O's_metals": "Zn at 1.94 Å (4 O), In at 2.10 Å (6 O), Zn at 2.45 Å (5 O)", "Bader_charge_e": 0.62}]}, "end_over_the_start_eV": {"r²SCAN": -0.04, "HSE06": -0.04, "DD-PBE0": -0.04, "HISS": 0.01, "HSE06, relaxed": -0.03}, "barrier_eV": {"r²SCAN": 0.64, "HSE06": 0.69, "DD-PBE0": 0.69, "HISS": 0.78, "HSE06, relaxed": 0.66}, "barrier's_range_across_methods": {"eV": 0.14, "percent_of_their_mean": 21}, "zero-point_change_eV": -0.06, "rates": {"100 °C": {"prefactor_THz": 430.0, "log10_of_the_rate_per_second": {"r²SCAN": 6.0, "HSE06": 5.3, "DD-PBE0": 5.3, "HISS": 4.1, "HSE06, relaxed": 5.7}, "range_in_decades": 1.9, "H's_rate_over_D's": 1.1}, "250 °C": {"prefactor_THz": 380.0, "log10_of_the_rate_per_second": {"r²SCAN": 8.4, "HSE06": 7.9, "DD-PBE0": 7.9, "HISS": 7.1, "HSE06, relaxed": 8.2}, "range_in_decades": 1.4, "H's_rate_over_D's": 1.1}, "400 °C": {"prefactor_THz": 370.0, "log10_of_the_rate_per_second": {"r²SCAN": 9.8, "HSE06": 9.4, "DD-PBE0": 9.4, "HISS": 8.7, "HSE06, relaxed": 9.6}, "range_in_decades": 1.1, "H's_rate_over_D's": 1.1}}}, {"hop": "the proton moves to another O", "saddles_on_the_way": 4, "at_the_highest": "a rearrangement on the way", "H_moves_Å": [3.22], "film's_change": {"furthest_move": "Zn by 0.97 Å", "move_over_0.5_Å": "3 Zn and 2 O", "bonds_broken": "2 Zn–O", "bonds_made": "3 Zn–O"}, "saddle": {"its_unstable_mode_moves_most": "Zn", "hydrogen": [{"nearest_O_Å": 0.973, "next_O_Å": 2.14, "between_those_O_Å": 3.1, "nearest_O's_metals": "Zn at 1.95 Å (4 O), In at 2.25 Å (6 O), Zn at 2.42 Å (4 O)", "Bader_charge_e": 0.56}], "moving_O's_metals": "Zn at 1.87 Å (4 O), Zn at 1.91 Å (4 O), Zn at 2.05 Å (4 O)", "atoms_within_3.5_Å_of_the_moving_O_xyz": "O 0.00 0.00 0.00; Zn 1.42 -0.41 -1.15; Zn -1.85 0.47 0.02; Zn -0.49 -2.00 0.03; H -0.63 -1.24 -2.15; O -2.27 -1.29 -0.78; O 0.13 -2.02 1.92; Zn 1.96 1.73 1.01; O 2.57 -0.15 1.36; In 1.18 -0.32 2.88; O 0.01 -1.37 -2.87; Zn -1.62 -1.21 2.50; O 2.24 0.98 -2.15; O 2.18 -2.22 -0.96; O -0.75 0.59 3.15; O 0.85 3.18 0.24; O -2.39 2.23 -0.58; O -2.89 0.11 1.72", "imaginary_wavenumber_cm⁻¹": 56}, "end": {"hydrogen_is": "a hydroxyl", "hydrogen": [{"nearest_O_Å": 0.979, "next_O_Å": 1.91, "between_those_O_Å": 2.89, "nearest_O's_metals": "Zn at 1.97 Å (4 O), Zn at 2.19 Å (4 O), In at 2.31 Å (6 O)", "Bader_charge_e": 0.57}]}, "end_over_the_start_eV": {"r²SCAN": 0.44, "HSE06": 0.49, "DD-PBE0": 0.49, "HISS": 0.63, "HSE06, relaxed": 0.49}, "barrier_eV": {"r²SCAN": 0.68, "HSE06": 0.72, "DD-PBE0": 0.72, "HISS": 0.79, "HSE06, relaxed": 0.71}, "barrier's_range_across_methods": {"eV": 0.11, "percent_of_their_mean": 15}, "zero-point_change_eV": -0.03, "rates": {"100 °C": {"prefactor_THz": 41.0, "log10_of_the_rate_per_second": {"r²SCAN": 4.4, "HSE06": 3.9, "DD-PBE0": 3.9, "HISS": 3.0, "HSE06, relaxed": 4.0}, "range_in_decades": 1.5, "H's_rate_over_D's": 0.9}, "250 °C": {"prefactor_THz": 41.0, "log10_of_the_rate_per_second": {"r²SCAN": 7.1, "HSE06": 6.7, "DD-PBE0": 6.7, "HISS": 6.0, "HSE06, relaxed": 6.7}, "range_in_decades": 1.0, "H's_rate_over_D's": 0.9}, "400 °C": {"prefactor_THz": 42.0, "log10_of_the_rate_per_second": {"r²SCAN": 8.5, "HSE06": 8.3, "DD-PBE0": 8.2, "HISS": 7.7, "HSE06, relaxed": 8.3}, "range_in_decades": 0.8, "H's_rate_over_D's": 0.9}}}]}, {"charge": "−1", "start": {"hydrogen_is": "H on metal", "hydrogen": [{"nearest_O_Å": 2.426, "its_metals": "Zn at 1.59 Å (3 O), Zn at 1.88 Å (3 O), In at 2.17 Å (5 O)", "Bader_charge_e": -0.41}]}, "search": "41 relaxations at neighbouring places, 19 NEBs and 25 saddles", "ionising": "It can give electrons to the conduction band, as it becomes a hydroxyl. In r²SCAN the lowest such way found has its top 1.26 eV over the start. That is only an upper bound, and has no rate, since the band lies well over its true edge at this k-point. That way is lower than any hop that was found at this charge, so in r²SCAN it would probably ionise first.", "hops": [{"hop": "H moves among the metals", "saddles_on_the_way": 2, "H_moves_Å": [3.77], "film's_change": {"furthest_move": "Zn by 1.36 Å", "move_over_0.5_Å": "7 Zn and 8 O", "bonds_broken": "13 Zn–O", "bonds_made": "2 In–O and 12 Zn–O"}, "saddle": {"its_unstable_mode_moves_most": "H", "hydrogen": [{"nearest_O_Å": 2.296, "its_metals": "Zn at 1.91 Å (4 O), In at 2.09 Å (5 O)", "Bader_charge_e": -0.4}], "atoms_within_3.5_Å_of_the_moving_H_xyz": "H 0.00 0.00 0.00; Zn 0.92 -1.53 0.66; In 1.23 1.61 0.54; O -0.21 -0.22 -2.28; O 2.32 -0.24 0.17; O -0.08 1.15 2.13; Zn 1.68 -0.24 -1.74; Zn -0.57 1.79 -1.78; Zn -1.06 -1.91 -1.51; O -2.58 -0.65 -0.67; O -0.79 -2.56 0.66; O -0.07 3.09 -0.27; O 2.15 1.71 -1.58; Zn -2.65 -1.74 0.94; Zn -3.12 1.22 -0.34", "imaginary_wavenumber_cm⁻¹": 254}, "end": {"hydrogen_is": "H on metal", "hydrogen": [{"nearest_O_Å": 2.461, "its_metals": "Zn at 1.62 Å (4 O), Zn at 1.75 Å (3 O)", "Bader_charge_e": -0.4}]}, "end_over_the_start_eV": {"r²SCAN": 0.41, "HSE06": 0.5, "DD-PBE0": 0.49, "HISS": 0.54, "HSE06, relaxed": 0.49}, "barrier_eV": {"r²SCAN": 1.59, "HSE06": 1.66, "DD-PBE0": 1.67, "HISS": 1.9, "HSE06, relaxed": 1.66}, "barrier's_range_across_methods": {"eV": 0.31, "percent_of_their_mean": 18}, "zero-point_change_eV": -0.12, "rates": {"100 °C": {"prefactor_THz": 13000.0, "log10_of_the_rate_per_second": {"HSE06": -6.3, "DD-PBE0": -6.4, "HISS": -9.5, "HSE06, relaxed": -6.3}, "range_in_decades": 3.2, "H's_rate_over_D's": 1.8}, "250 °C": {"prefactor_THz": 7800.0, "log10_of_the_rate_per_second": {"HSE06": -0.1, "DD-PBE0": -0.2, "HISS": -2.4, "HSE06, relaxed": -0.1}, "range_in_decades": 2.3, "H's_rate_over_D's": 1.5}, "400 °C": {"prefactor_THz": 6100.0, "log10_of_the_rate_per_second": {"HSE06": 3.3, "DD-PBE0": 3.3, "HISS": 1.6, "HSE06, relaxed": 3.3}, "range_in_decades": 1.8, "H's_rate_over_D's": 1.4}}, "notes": ["At the saddle, in r²SCAN, the highest filled level lies over the conduction edge or within 0.3 eV of it, so in a larger cell the band may take its electrons.", "Its prefactor is unusually large, as the modes are much softer at the saddle. The harmonic rate may be too high, or another of its saddles may limit it."]}, {"hop": "H moves among the metals", "saddles_on_the_way": 1, "H_moves_Å": [4.31], "film's_change": {"furthest_move": "Zn by 0.81 Å", "move_over_0.5_Å": "1 Zn and 3 O", "bonds_broken": "4 Zn–O", "bonds_made": "5 Zn–O"}, "saddle": {"its_unstable_mode_moves_most": "H", "hydrogen": [{"nearest_O_Å": 2.158, "its_metals": "Zn at 1.59 Å (4 O), In at 1.98 Å (6 O)", "Bader_charge_e": -0.37}], "atoms_within_3.5_Å_of_the_moving_H_xyz": "H 0.00 0.00 0.00; Zn -0.22 -1.48 -0.55; In 0.91 1.64 -0.64; O -0.79 -1.39 1.45; O 0.58 -0.08 -2.10; O 0.60 1.50 1.50; Zn -1.08 0.65 2.00; Zn 1.71 -0.16 1.82; Zn -2.17 0.34 -1.28; O -1.19 2.15 -1.05; O -2.64 0.83 0.81; O 2.95 0.72 -0.01; O -1.89 -1.76 -1.83; O 0.32 -3.31 -0.90; Zn 2.04 -1.23 -2.51", "imaginary_wavenumber_cm⁻¹": 494}, "end": {"hydrogen_is": "H on metal", "hydrogen": [{"nearest_O_Å": 2.348, "its_metals": "Zn at 1.68 Å (4 O), Zn at 1.73 Å (3 O), Zn at 1.80 Å (4 O)", "Bader_charge_e": -0.43}]}, "end_over_the_start_eV": {"r²SCAN": 0.65, "HSE06": 0.63, "DD-PBE0": 0.64, "HISS": 0.7, "HSE06, relaxed": 0.62}, "barrier_eV": {"r²SCAN": 2.02, "HSE06": 2.09, "DD-PBE0": 2.1, "HISS": 2.33, "HSE06, relaxed": 2.08}, "barrier's_range_across_methods": {"eV": 0.31, "percent_of_their_mean": 14}, "zero-point_change_eV": -0.06, "rates": {"100 °C": {"prefactor_THz": 1000.0, "log10_of_the_rate_per_second": {"HSE06": -13.3, "DD-PBE0": -13.4, "HISS": -16.4, "HSE06, relaxed": -13.1}, "range_in_decades": 3.4, "H's_rate_over_D's": 1.4}, "250 °C": {"prefactor_THz": 860.0, "log10_of_the_rate_per_second": {"HSE06": -5.2, "DD-PBE0": -5.3, "HISS": -7.5, "HSE06, relaxed": -5.1}, "range_in_decades": 2.4, "H's_rate_over_D's": 1.4}, "400 °C": {"prefactor_THz": 810.0, "log10_of_the_rate_per_second": {"HSE06": -0.8, "DD-PBE0": -0.9, "HISS": -2.5, "HSE06, relaxed": -0.7}, "range_in_decades": 1.9, "H's_rate_over_D's": 1.4}}, "notes": ["At the saddle, in r²SCAN, the highest filled level lies over the conduction edge or within 0.3 eV of it, so in a larger cell the band may take its electrons."]}]}], "note_on_the_runs": "A run of rough relaxations has up to four, with the time of all and the steps of the longest.", "run_times": ["rough r²SCAN relaxations of a search, in our DFT code, 14 runs (157 atoms): 51 to 441 s each on 8 vCPUs (AMD EPYC, Intel Xeon).", "rough r²SCAN bands, with their saddles and descents, in our DFT code, 117 runs (157 atoms): 63 to 2,945 s each on 8 vCPUs (AMD EPYC, Intel Xeon).", "rough r²SCAN relaxations of a search, in our DFT code, 18 runs (157 atoms): 134 to 1,834 s each on 4 vCPUs (AMD EPYC, Intel Xeon).", "rough r²SCAN bands, with their saddles and descents, in our DFT code, 15 runs (157 atoms): 154 to 3,043 s each on 4 vCPUs (AMD EPYC, Intel Xeon).", "r²SCAN saddle search and single point, in our DFT code, 6 runs (157 atoms): 205 to 522 s each on 8 vCPUs (AMD EPYC, Intel Xeon).", "single points in HSE06, DD-PBE0, HISS, with the search for lower states, in our DFT code, 10 runs (157 atoms): 39 to 94 s each on one H100.", "HSE06 saddle search and single point, in our DFT code, 5 runs (157 atoms): 25 to 45 s each on one H100.", "r²SCAN relaxation and single point, in our DFT code, 5 runs (157 atoms): 175 to 638 s each on 8 vCPUs (AMD EPYC, Intel Xeon).", "HSE06 relaxation and single point, in our DFT code, 5 runs (157 atoms): 21 to 26 s each on one H100.", "the whole cell's rough r²SCAN force constants, by finite differences, in our DFT code, 8 runs (157 atoms): 148 to 213 s each on one H100.", "single points in r²SCAN, HSE06, DD-PBE0, HISS, with the search for lower states, in our DFT code, 2 runs (157 atoms): 36 to 62 s each on one H100."]}